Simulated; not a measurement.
{"formula": "Ca6LaZn2", "space_group": "C2/m", "property": "Bader charges", "method": {"name": "r²SCAN, with Bader's analysis of the density", "program": "our DFT code", "known_error": "In our tests on over 100 crystals, our DFT code's and VASP's mean charges of an element differed by 0.01 e in the median, and by about 0.3 e at most, in perchlorates, where our DFT code's match a calculation with all the electrons."}, "notes": ["Sites are numbered by element in the order of the structure's list, and are given only where an element's atoms differ by 0.05 e or more.", "A Bader charge is not an oxidation state: in a salt it's usually smaller, and in an alloy it also counts how the atoms share the space.", "Our own script averages the atoms' charges, and gives any maximum of the density on a bond between two like atoms of a non-metal or metalloid to those atoms.", "Electrons between the atoms, as in an electride, count as an atom's unless the density has a maximum there.", "The remaining notes are on the crystal's structure and ground state.", "r²SCAN can give a metal moments that are too large, or that the real one lacks, and can choose the wrong order."], "caution": "The crystal's structure or ground state is in some doubt; see the notes after the results.", "structure": {"cell": {"a": 13.461, "b": 3.77, "c": 13.125, "beta": 111.4}, "sites": [["Ca", "4i", 0.0462, 0, 0.3118], ["Ca", "4i", 0.3059, 0, 0.1267], ["Ca", "4i", 0.3298, 0, 0.4066], ["La", "2a", 0, 0, 0], ["Zn", "4i", 0.3398, 0, 0.8006]], "relaxed_in": "r²SCAN", "starting_structure": "a calculated one from the Alexandria database"}, "values": {"mean_charges_e": {"Ca": 0.78, "La": 0.38, "Zn": -2.54}, "charges_of_unlike_sites_e": {"Ca1": 0.76, "Ca2": 0.76, "Ca3": 0.82}, "mean_basin_volumes_Å3": {"Ca": 26.9, "La": 41.1, "Zn": 53.9}}, "ground_state": {"method": "r²SCAN", "program": "our DFT code", "energy_above_hull_meV_per_atom": 63, "magnetic_order": "antiferromagnetic", "kind_of_order_is_decided_in_this_method": false}, "notes_on_the_results": {"notes": ["The remaining notes are on the crystal's structure and ground state.", "The magnetic order is undecided, since the lowest states are too close to rank with confidence."]}, "run_times": {"this_property": ["Our DFT code, r²SCAN single point with Bader charges, 2 runs (18 atoms, 192 k-points, spin-polarised): 5.6 to 17 min each on 16 vCPUs (AMD EPYC)."]}}